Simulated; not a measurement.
{"formula": "CuFeP2O7", "space_group": "P1", "property": "orbital make-up of the electronic states", "method": {"name": "r²SCAN+U (U = 2.5 eV on Fe), with Löwdin's projections of the states", "program": "our DFT code", "known_error": "In our tests on eleven compounds of Cr to Ni, VASP's U, which acts on other orbitals than our DFT code's, gave the d states 1 to 9 points more of the valence edge, in one made the lowest empty state another band's, and moved the d states' centre up by up to 0.4 eV and the anion's p down by up to 0.6 in the five where those were compared, while another choice of orbitals often changes a share by 10 to 60% of itself."}, "notes": ["Our DFT code projects the states on free atoms' orbitals, made orthogonal by Löwdin's method, and our own script averages over energy, so counts and shares are approximate.", "A shell's centre is the mean energy of the middle 80% of its filled states, over all its element's atoms, and its marks are the means around their 10% and 90% points. Its count includes its share of the bonds, so a formally empty shell has one too.", "What a shell has below the lowest energy that is counted, as in the 2s bands of N, O and F, is left out, so its count can be short.", "Energies are from the valence-band top, and states are counted down to −12 eV. A shell may have gaps between its marks, so its centre is a mean and needn't be a level. Weight in a distant band can pull a mark far out, and the centre too.", "The U lowers the filled states of the shell that it acts on and raises the empty ones, so these figures depend on its size.", "The shares of the highest filled and the lowest empty state are means over any states that are degenerate with them. Those within 0.3 eV can differ, since a flatter band nearby can outweigh that state.", "The rest of the states lies in shells that aren't named, such as most elements' outer s, or in no orbital, as between the atoms. Most metals' empty p shells aren't projected on, so their neighbours' counts and shares take in part of that weight.", "The remaining notes are on the crystal's structure and ground state.", "r²SCAN binds monovalent Cu in oxides too weakly against divalent Cu and the metal, by about 0.1 eV for each Cu atom in our test against measurement. So it makes Cu₂O unstable against CuO and Cu, though the real one is stable.", "r²SCAN+U can choose the wrong magnetic order, or give one to a crystal that really has none.", "With a U, an order of the d orbitals can distort a crystal far more than it really does."], "caution": "The crystal's structure or ground state is in some doubt; see the notes after the results.", "structure": {"cell": {"a": 4.526, "b": 5.246, "c": 5.406, "alpha": 102.56, "beta": 99.16, "gamma": 100.17}, "sites": [["Cu", "1a", 0, 0, 0], ["Fe", "1a", 0.0027, 0.6259, 0.3877], ["P", "1a", 0.4217, 0.5039, 0.9059], ["P", "1a", 0.6048, 0.0837, 0.4915], ["O", "1a", 0.2282, 0.3736, 0.0716], ["O", "1a", 0.2493, 0.6463, 0.7397], ["O", "1a", 0.2993, 0.9255, 0.317], ["O", "1a", 0.5215, 0.2576, 0.7369], ["O", "1a", 0.7271, 0.6868, 0.0622], ["O", "1a", 0.7797, 0.2564, 0.3498], ["O", "1a", 0.8006, 0.9114, 0.6102]], "relaxed_in": "r²SCAN+U (U = 2.5 eV on Fe)", "starting_structure": "a calculated one from the Open Quantum Materials Database"}, "values": {"filled_shells": {"Cu 3d": {"electrons_per_atom": 9.3, "centre_eV": -2.25, "lower_mark_eV": -4.6, "upper_mark_eV": -1.3}, "Fe 3d": {"electrons_per_atom": 6.0, "centre_eV": -4.4, "lower_mark_eV": -7.3, "upper_mark_eV": -0.7}, "P 3p": {"electrons_per_atom": 0.9, "centre_eV": -7.13, "lower_mark_eV": -9.0, "upper_mark_eV": -3.9}, "O 2p": {"electrons_per_atom": 4.9, "centre_eV": -5.0, "lower_mark_eV": -8.3, "upper_mark_eV": -2.4}}, "shares_within_0.3_eV_of_the_valence_band_top_percent": {"Fe 3d": 69, "Cu 3d": 20, "O 2p": 9, "P 3p": 1, "the rest": 3}, "shares_within_0.3_eV_of_the_conduction_band_bottom_percent": {"Cu 3d": 55, "Fe 3d": 22, "O 2p": 18, "P 3p": 1, "the rest": 4}, "shares_of_the_highest_filled_state_percent": {"Fe 3d": 62, "Cu 3d": 24, "O 2p": 11, "the rest": 3}, "shares_of_the_lowest_empty_state_percent": {"Cu 3d": 54, "Fe 3d": 26, "O 2p": 15, "P 3p": 1, "the rest": 4}}, "ground_state": {"method": "r²SCAN+U", "program": "our DFT code", "energy_above_hull_meV_per_atom": 20, "magnetic_order": "antiferromagnetic"}, "notes_on_the_results": {"notes": ["The remaining notes are on the crystal's structure and ground state.", "The crystal's relaxation began in space group C2 with 11 atoms in the primitive cell, and didn't keep that symmetry.", "The electrons with a U may settle in several states, and this is the lowest that a search found in this cell.", "The crystal has moments on Cu, which has no U, and in our tests on such compounds so narrow a gap in r²SCAN+U was typically a seventh of HSE06's."]}, "run_times": {"this_property": ["Our DFT code, r²SCAN+U single point with density of states (22 atoms, 126 k-points, 858-point k-mesh for the density of states, spin-polarised): 3.7 min on 16 vCPUs (AMD EPYC)."]}}